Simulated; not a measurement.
{"formula": "Ta4CoZn", "space_group": "P4/mcc", "property": "plasma frequency and Fermi velocity", "method": {"name": "r²SCAN", "program": "The DFT code and BoltzTraP2 26.3.1", "known_error": "In our tests on 28 metals, its plasma frequencies missed the measured ones by 13% in the median and were mostly too high, most of all in the magnets Fe and FeSn, at 1.7 and 2.6 times the measured."}, "notes": ["BoltzTraP2 interpolated the bands from 273 irreducible k-points. The sums over the Fermi surface are at 300 K, without spin–orbit coupling. The plasma frequency is Drude's, unscreened. All electrons are taken to have one mean free path λ, which isn't calculated. Correlations that make electrons heavier are left out.", "The remaining notes are on the crystal's structure and ground state.", "r²SCAN puts the magnetic metals Cr, Fe and Co too low in energy beside many of their compounds, so one that has been made can seem unstable, most of all where that element is among its competing phases."], "structure": {"cell": {"a": 6.211, "c": 4.977}, "sites": [["Ta", "8m", 0.1465, 0.3313, 0], ["Co", "2a", 0, 0, 0.25], ["Zn", "2c", 0.5, 0.5, 0.25]], "relaxed_in": "r²SCAN", "starting_structure": "a calculated one from the Alexandria database"}, "values": {"plasma_frequency_eV": 3.19, "rms_fermi_velocity_1e5_m_per_s": 2.81, "resistivity_times_mean_free_path_1e-16_ohm_m2": 15.0, "lowest_plasma_frequency_eV": 3.1, "highest_plasma_frequency_eV": 3.36, "resistivity_times_mean_free_path_along_best_axis_1e-16_ohm_m2": 13.2, "resistivity_times_mean_free_path_along_worst_axis_1e-16_ohm_m2": 16.1}, "ground_state": {"method": "r²SCAN", "program": "dft", "energy_above_hull_meV_per_atom": 37, "magnetic_order": "none"}, "notes_on_the_results": {"notes": ["The plasma frequency is 3.10 eV in the ab plane and 3.36 along c, with a root mean square of 3.19. On their own k-mesh, these sums have 0.79 states per eV and atom at the Fermi level.", "The resistivity times λ is 16.1 × 10⁻¹⁶ Ω m² in the ab plane and 13.2 along c, with a harmonic mean of 15.0."]}, "run_times": {"this_property": ["r²SCAN single point with band energies (12 atoms, 250 k-points, bands at 54 k-points): 23 s on 4 vCPUs (AMD EPYC).", "r²SCAN single point with band energies, 4 runs (12 atoms, 250 k-points): from 11 s (bands at 120 k-points) to 18 s (bands at 320 k-points) on 16 vCPUs (AMD EPYC), summing to 58 s.", "BoltzTraP2, band interpolation and Boltzmann transport, 3 runs (12 atoms, 10 bands): from 4 s (54 irreducible k-points) to 5 s (273 irreducible k-points) on 4 vCPUs (AMD EPYC), summing to 14 s.", "Together these used 18 vCPU-minutes."]}}